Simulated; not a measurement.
{"formula": "Ca4GdO(BO3)3", "space_group": "Cm", "property": "relaxed structure and ground state", "method": {"name": "revPBE", "program": "dft", "in_general": "The crystal is relaxed with density functional theory in a plane-wave PAW code, using revPBE, a GGA functional, with spin. DFT starts from a learned potential's guess (PET-MAD or PET-OMat) where that lies near the starting structure, and from the starting structure too where the guess goes far. A few collinear magnetic orders are tried wherever a moment survives, and the relaxation keeps the starting symmetry unless such an order lowers it. All this is at 0 K, for perfectly ordered crystals, without zero-point energy, spin–orbit coupling, a Hubbard U or long-range dispersion forces."}, "values": {"volume_Å3_per_atom": 13.19, "density_g_per_cm3": 3.57, "formation_energy_eV_per_atom": -2.843, "band_gap_eV": 3.15, "least_direct_gap_eV": 3.15, "magnetic_order": "antiferromagnetic", "net_spin_moment_μB_per_formula_unit": 0.0, "largest_atomic_spin_moment_μB": 6.79}, "structure": {"cell": {"a": 8.213, "b": 16.312, "c": 3.614, "beta": 101.37}, "sites": [["Ca", "4b", 0, 0.113, 0], ["Ca", "4b", 0.1214, 0.319, 0.3336], ["Gd", "2a", 0.3592, 0, 0.6777], ["B", "2a", 0.7336, 0, 0.375], ["B", "4b", 0.3057, 0.1954, 0.7519], ["O", "2a", 0.188, 0, 0.0968], ["O", "2a", 0.5599, 0, 0.2861], ["O", "4b", 0.1493, 0.1726, 0.5553], ["O", "4b", 0.3189, 0.4259, 0.4193], ["O", "4b", 0.3232, 0.2704, 0.937], ["O", "4b", 0.4427, 0.1436, 0.7582]], "relaxed_in": "revPBE", "starting_structure": "a measured one from the Crystallography Open Database", "before_relaxation": {"space_group": "Cm", "cell": {"a": 8.078, "b": 15.981, "c": 3.552, "beta": 101.26}, "sites": [["Ca", "4b", 0, 0.1127, 0], ["Ca", "4b", 0.1203, 0.3184, 0.3258], ["Gd", "2a", 0.3585, 0, 0.6737], ["B", "2a", 0.7347, 0, 0.3748], ["B", "4b", 0.3076, 0.1944, 0.7556], ["O", "2a", 0.1844, 0, 0.0949], ["O", "2a", 0.5609, 0, 0.2824], ["O", "4b", 0.151, 0.1724, 0.5591], ["O", "4b", 0.3196, 0.4254, 0.4227], ["O", "4b", 0.3275, 0.2684, 0.951], ["O", "4b", 0.4447, 0.143, 0.7518]]}}, "measured": ["Measured at an unlisted temperature: a = 8.078 Å, b = 15.981 Å, c = 3.552 Å and β = 101.26° (Mougel et al., Journal of Materials Chemistry, 1998; COD 7209446). The relaxed volume is 5.5% larger. In the measured cell, the relaxed fractional coordinates put every atom within 0.06 Å of its measured place."], "notes_on_the_results": {"notes": ["Relaxed Ca₄GdO(BO₃)₃: space group Cm, 18 atoms in the primitive cell, 13.19 Å³ per atom, 3.57 g/cm³", "Neighbours: Ca1 has 6 O at 2.35 to 2.41 Å [CaO₆ octahedron, angles 80 to 101°]. Ca2 has 8 O (6 at 2.36 to 2.59 and 2 at 2.97 to 3.00 Å). Gd has 6 O at 2.26 to 2.47 Å [GdO₆ octahedron, angles 77 to 105°; 2 more O at 3.29 Å]. B1 and B2 have 3 O at 1.39 to 1.40 Å. O1 has 2 Gd at 2.26 and 2.28 Å and 2 Ca at 2.39 Å. O2 has 1 B at 1.40 Å and 2 Gd at 2.38 and 2.47 Å. O3 and O4 have 1 B at 1.39 Å and 3 Ca at 2.35 to 2.51 Å. O5 has 1 B at 1.39 Å and 4 Ca (3 at 2.38 to 2.59 and 1 at 2.97 Å). O6 has 1 B at 1.40 Å, 2 Ca at 2.38 and 2.40 Å and 1 Gd at 2.44 Å. The shortest Ca–B distance is 2.78 Å, Ca–Ca 3.61 Å, Gd–Gd 3.61 Å and Ca–Gd 3.85 Å.", "Formation energy: −2.843 eV per atom, from fcc Ca (space group Fm-3m), ferromagnetic hcp Gd (space group P6_3/mmc), α-rhombohedral B (space group R-3m) and O₂ molecules.", "Magnetism: antiferromagnetic, with no net moment. Spins are opposed in all of the Gd–Gd pairs at 3.61 Å. The spins form alternating (1 1 −1) layers, 3.4 Å apart. The moments within atomic spheres, whose radii are about 0.4 of each atom's shortest bond and so grow with it, are Gd ±6.79 μB.", "This is the lowest state found from seven collinear starts. On the structure relaxed from parallel spins, rougher runs with fewer k-points give the states these energies in meV per Gd, by the share of Gd–Gd pairs that are opposed: this order (all at 3.61 Å, all at 8.21 Å and half at 9.13 Å), −3.0; all at 3.61 Å, none at 8.21 Å and none at 9.13 Å, −3.0; all at 3.61 Å, none at 8.21 Å and all at 9.13 Å, −3.0; half at 3.61 Å, all at 8.21 Å and half at 9.13 Å, −1.5; parallel, 0. With the full k-points, and relaxed only where that promised a gain, this state lies 3.0 meV per Gd below parallel spins. Relaxing this order promised next to no gain, so its structure is the one to which the parallel start relaxed. The list leaves out further states, from 0.0 up.", "Band gap (revPBE): 3.15 eV, direct. That is in the zone of the magnetic cell, which is twice as large as the crystal's primitive cell and folds its bands."]}, "run_times": {"this_calculation": ["revPBE single point, 9 runs (spin-polarised): from 14 s to 48 s (both of those: 36 atoms, 12 k-points, light settings) on 4 vCPUs, summing to 4.2 min.", "revPBE single point, 4 runs (spin-polarised): from 19 s (18 atoms, 180 k-points) to 40 s (36 atoms, 96 k-points) on 16 vCPUs (AMD EPYC), summing to 1.8 min.", "revPBE relaxation (18 atoms, 48 k-points, spin-polarised, 8 steps): 41 s on 16 vCPUs (AMD EPYC).", "revPBE single point with band energies, 2 runs (36 atoms, 96 k-points, spin-polarised): 1.9 min (bands at 106 k-points) and 2.9 min (bands at 29 k-points) on 16 vCPUs.", "Together these used 2.2 vCPU-hours."]}}